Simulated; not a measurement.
{"formula": "Ba3Lu4O9", "space_group": "R3", "property": "point defect", "of": {"defect": "interstitial Lu"}, "method": {"name": "r²SCAN supercell at one k-point, searched from several starting structures in PBEsol, relaxed in VASP, given its energies by single points in our DFT code, corrected for its size, and set against HSE06's band edges, with VASP's changes of energy in a larger supercell of 176 atoms", "program": "VASP 6.6.1 for the supercells' structures, with our DFT code for their energies, our DFT code for the band edges and the permittivity, and pydefect 0.10.1 for the correction", "known_error": "This sort of defect wasn't checked systematically, but donors' levels deeper than 0.1 eV were 0.4 eV from measured ones on average, and anion vacancies' 0.6 eV; formation energies were 0.5 eV off for Schottky and Frenkel pairs, nearly all in halides, and a like calculation of neutral oxygen vacancies was 0.8 eV off; those tests had no larger supercell. All those tests but the oxygen vacancies' had VASP's energies for the supercells, and not our DFT code's. The cells weren't relaxed again in our DFT code, which would usually change the energies only slightly."}, "notes": ["Charges from +3 to −1 were calculated, in a supercell of 64 atoms whose images lie 10.8 Å apart. There, at one mean-value k-point, away from Γ, VASP relaxed 50 defect structures with PBEsol, and then, with r²SCAN, the best at each charge that the defect held. A relaxation stops, often at its first step in the second functional, once it is predicted to gain under 4 meV more in the first or 8 meV in the second, and that gain is counted. One that runs out of steps may have up to 50 meV left. The size correction (after Kumagai and Oba) uses a static permittivity of 19 to 45 by axis.", "The remaining notes are on the crystal's structure and ground state.", "The gap in r²SCAN is typically 20 to 30% too narrow, by our tests."], "caution": "Some of these results are doubtful; see the notes after them.", "values": {"host_band_gap_eV": 5.0, "stable_charges": null, "transition_levels": [{"charges": "+3/+2", "above_valence_band_eV": null, "below_conduction_band_eV": null}], "formation_energy_with_fermi_level_at_valence_band_top_eV": {"+3": -6.85, "+2": null}, "formation_energy_with_fermi_level_in_mid_gap_eV": 0.64, "growth_for_these_energies": {"favours_the_defect": "most", "chemical_potentials_from_elements_at_0_K_eV": {"Lu": -1.09}, "in_equilibrium_with": ["elemental Ba", "solid BaLu₂O₄ from the Materials Project"]}, "opposite_growth": {"chemical_potentials_from_elements_at_0_K_eV": {"Lu": -8.16}, "in_equilibrium_with": ["O₂ gas at 1000 K and 1 bar", "solid BaO from the Materials Project"], "adds_to_formation_energy_eV": 7.07}}, "structure": {"cell": {"a": 5.999, "c": 24.866}, "sites": [["Ba", "3a", 0, 0, 0], ["Ba", "3a", 0, 0, 0.1617], ["Ba", "3a", 0, 0, 0.5829], ["Lu", "3a", 0, 0, 0.2987], ["Lu", "3a", 0, 0, 0.4233], ["Lu", "3a", 0, 0, 0.7373], ["Lu", "3a", 0, 0, 0.8623], ["O", "9b", 0.0009, 0.5412, 0.5808], ["O", "9b", 0.0137, 0.443, 0.0247], ["O", "9b", 0.1134, 0.7646, 0.4683]], "relaxed_in": "r²SCAN", "starting_structure": "a calculated one from the Materials Project"}, "ground_state": {"method": "r²SCAN", "program": "our DFT code", "energy_above_hull_meV_per_atom": 0, "magnetic_order": "none"}, "notes_on_the_results": {"notes": ["Aligned by the mean electrostatic potential, HSE06's valence-band top lies 0.93 eV below r²SCAN's, and its conduction-band bottom 0.14 eV above r²SCAN's, whose gap is 3.92 eV with the supercell's settings. Unless it is said below, a deep level stays put while those edges move, so its depth changes by that edge's shift.", "The formation energies and levels are from single points in our DFT code with r²SCAN, at the same k-point, on the structures that VASP relaxed: the perfect cell's and the defect's at charges of +3, +2, +1, 0 and −1. The elements' energies are our DFT code's too, as the chemical potentials are. The structures, the spins, the orbitals that decide which states count, the trapped electron's binding, the changes in the larger supercell and the relaxation that follows a capture are VASP's. So are r²SCAN's own gap and band edges above.", "With r²SCAN, VASP also relaxed the states that are stable or nearly so in a larger supercell, of 176 atoms whose images lie 15.0 Å apart, and corrected them likewise. That changed their energies by +0.32 eV at +3, +0.22 eV at +1, +0.27 eV at 0 and −0.08 eV at −1. The results include those changes, while the structures, the relaxation that follows a capture and any other state's energy are the first cell's. Counting from the valence-band top, the first cell alone gave (+3/+1) unsettled at 4.31 eV; (+1/0) at 4.54 eV. Not all of that is settled. A still larger cell might move (0/−1) and the formation energy by up to as much again, either way.", "The level (+3/+2) isn't settled: at a charge of +2, the search for a trapped electron found only one that has at most a quarter of its orbital on any one atom, and whose depth this method can't give. Such a carrier can still be a small polaron that one atom shares with its neighbours. By r²SCAN or r²SCAN+rVV10, with the self-interaction taken out, most that we examined had over two thirds of their orbital on seven atoms. Whatever that state's energy, the charges +3 and +1 cross 4.26 eV above the valence-band top and 0.74 eV below the conduction-band bottom.", "At a charge of +3, it has 5 O at 2.05 to 2.40 Å, and one Ba atom has moved 1.2 Å away from it. At a charge of +1, with two unpaired electrons and 46% of the atoms' spin on one Lu and one Ba, it has 5 O at 2.12 to 2.59 Å, and one Ba atom has moved 1.1 Å away from it. At a charge of 0, with one unpaired electron and 57% of the atoms' spin on two Ba and one Lu, it has 5 O at 2.19 to 2.52 Å, and one Ba atom has moved 1.1 Å away from it. At a charge of −1, it has 4 O at 2.05 to 2.30 Å, and one Lu atom has moved 1.3 Å away from it.", "From its element at 0 K, whatever else that would form, it costs 1.09 eV less.", "The following capture's numbers are only for information, and aren't settled, since the energy of one of its two charges isn't. At a charge of 0 the defect can capture a hole from the valence-band top, which frees 4.58 eV. The atoms then move, by 9.8 amu^½ Å in mass-weighted distance, and give 0.56 eV to phonons, so the emission peaks at 4.02 eV. Of that relaxation, 0.37 eV is the correction for the cell's size, mostly for the ions' polarisation beyond it. The motion and its forces are only those within the cell. By the forces that set off that motion, the phonons' mean energy is 49 meV, and so the Huang–Rhys factor is 11. That makes the band 0.39 eV wide at half its height in the cold, and 0.46 eV at 300 K. The two states' parabolas cross 7.2 eV up, which is the classical barrier to capture without light. Any error in HSE06's gap passes into these energies.", "At a charge of +3 and −1 at least one starting structure didn't settle, or rearranged the whole cell, and is left out. The spin isn't settled, since in the first supercell, with no unpaired electrons the charge of +1 lies only about 0.11 eV higher than with two.", "These further numbers aren't settled. A state at a charge of +2 isn't counted, since a carrier might trap itself more deeply. If it is counted, then by r²SCAN's own states, at +3, +2, +1, 0 and −1, (+3/+2) lies 1.25 eV below the conduction-band bottom, and (+2/0) lies 0.32 eV below the conduction-band bottom. At a charge of +2 the search for a trapped electron found one that is bound by 1.23 eV, but only 22% of it lies on its leading atom. The distortion that traps the electron costs 0.76 eV, so that its light would peak at 3.01 eV.", "A separate search, for the crystal's doping limits, found this defect lower in the first supercell, with a formation energy at the valence-band top of −3.11 eV at a charge of +2 (for a charged state, that is VASP's energy plus the two codes' difference in this study). So which charges are stable isn't settled, nor is any level or energy that this undercuts. Whether a charge more negative than +2 is stable isn't known, since that turns on an energy that this method can't give.", "These numbers aren't settled, and are only for information. The charges that came out stable are +3, +1, 0 and −1. With the Fermi level at the valence-band top, the formation energy came out at −1.95 eV or less at a charge of +2, 1.66 eV at +1, 6.25 eV at 0 and 10.93 eV at −1. A bound isn't a run's energy, but that of the next charge with a weakly bound carrier added. Counted from the valence-band top, the runs put the level (+3/+1) at 4.26 eV, the level (+1/0) at 4.58 eV and the level (0/−1) at 4.68 eV.", "O₂ is taken as no richer than at 1000 K and 1 bar, and all else is at 0 K. With the Fermi level less than 2.28 eV above the valence-band top its energy is below zero, so it would form until it had pushed the Fermi level back.", "Each charge's spin was chosen at a k-point that splits degenerate levels, and in PBEsol unless another came close there, so a higher one may be the true one. Only its likeliest places were calculated, so a lower one may have been missed. Only the nearest neighbours are listed, so longer bonds may be left out. HSE06 often makes so wide a gap too narrow, by a few tenths of an eV or, in the widest, by over 2 eV, so levels may lie further from one edge or both than is given, and one just inside the true gap may be missed. The edges' error also passes into the formation energies of charged states, and of those with a shallow or localised carrier."]}, "run_times": {"this_property": ["Our DFT code, r²SCAN single point, 7 runs: from 20 s (16 atoms, 49 k-points) to 4.2 min (65 atoms, 1 k-point, spin-polarised) on 4 vCPUs (Intel Xeon), summing to 9.8 min.", "Our DFT code, HSE06 single point with band energies (16 atoms, 25 k-points, bands at 5 k-points): 68 s on 16 vCPUs (AMD EPYC).", "Our DFT code, r²SCAN single point with band energies (16 atoms, 81 k-points, bands at 4 k-points): 38 s on 4 vCPUs (Intel Xeon Platinum 8175M).", "Our DFT code, r²SCAN DFPT Γ-point phonons, permittivity and Born charges with their ground state (16 atoms, 49 k-points, further k-points of its own for the field's response): 44 s on 16 vCPUs (AMD EPYC).", "pydefect, finite-size charge corrections, 65 runs: 2 to 4 s each on 4 vCPUs, summing to 2.6 min.", "Its runs, timed or not, include those on the perfect crystal, and any on an element, but not those behind its hull of competing phases."]}}